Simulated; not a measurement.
{"formula": "AgAlSe2", "space_group": "P-4m2", "property": "band gap", "method": {"name": "HSE06, without phonons or spin–orbit coupling, but for the values that name the coupling", "program": "dft", "known_error": "In our tests on 80 compounds of Cu or Ag, HSE06 missed the measured gap by 0.35 eV on average, and was usually too narrow."}, "values": {"band_gap_eV": 1.85, "gap_type": "direct", "valence_top_at": "Γ", "conduction_bottom_at": "Γ", "least_direct_gap_eV": 1.85, "band_gap_with_spin_orbit_eV": 1.79}, "measured": ["Measured on AgAlSe2 (chalcopyrite, I-42d): band gap 2.55 eV.", "Measured on AgAlSe2 (I-42d): band gap 2.55 eV.", "Measured on AgAlSe2 (I-42d): band gap 2.7 eV (powder, diffuse reflectance)."], "structure": {"cell": {"a": 3.921, "c": 6.309}, "sites": [["Ag", "1a", 0, 0, 0], ["Al", "1c", 0.5, 0.5, 0.5], ["Se", "2g", 0, 0.5, 0.2788]], "relaxed_in": "r²SCAN+rVV10", "starting_structure": "a calculated one from the Alexandria database"}, "ground_state": {"method": "r²SCAN+rVV10", "program": "dft", "energy_above_hull_meV_per_atom": 36, "band_gap_eV": 1.31, "magnetic_order": "none"}, "notes_on_the_results": {"notes": ["The gap with spin–orbit coupling is HSE06's, less the 0.06 eV that the coupling takes from the gap in r²SCAN on this structure.", "The remaining notes are on the crystal's structure and ground state.", "The crystal lies 36 meV per atom above another structure of this formula, a measured one (COD 1509160) in space group I-42d."]}, "run_times": {"this_property": ["HSE06 single point with band energies (4 atoms, 245 k-points, bands at 2 k-points): 17 s on 16 vCPUs (AMD EPYC).", "r²SCAN single point, 2 runs (4 atoms): 7 s (96 k-points) and 9 s (384 k-points) on 4 vCPUs (AMD EPYC).", "r²SCAN single point with band energies, 2 runs (4 atoms, 96 k-points): 7 s (bands at 3 k-points) and 10 s (bands at 65 k-points) on 4 vCPUs (AMD EPYC).", "r²SCAN+SOC single point with band energies (4 atoms, 96 k-points, with a search for the band edges over many further k-points): 10 s on 16 vCPUs (AMD EPYC).", "Together these used 9.4 vCPU-minutes.", "Of these, the runs added for a study of the band edges with spin–orbit coupling (methods run: r²SCAN, r²SCAN+SOC) used 4.9 vCPU-minutes.", "A calculation may also rest on runs that weren't added for it."]}}